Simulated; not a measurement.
{"formula": "NaRuO2", "space_group": "C2/m", "property": "magnetic ordering temperature, exchange couplings and magnons", "method": {"name": "r²SCAN linear response, with a classical Monte Carlo", "program": "The DFT code and UppASD 6.0.2"}, "notes": ["These values belong to the calculated collinear order, which may well not be the real one, and another order would have others.", "The spins are turned slightly, with all the electrons free to relax, and the energy is mapped on E = −Σ J e·e over pairs of unit vectors, so a positive J favours parallel spins.", "The Curie–Weiss temperature is much rougher than an ordering temperature, and can have the wrong sign where couplings compete.", "A coupling's neighbours are the number of such pairs that an atom of its first site has, on average.", "The remaining notes are on the crystal's structure and ground state.", "Without a U, r²SCAN can turn an insulating oxide or halide with moments into a metal.", "r²SCAN can give a metal moments that are too large, or that the real one lacks, and can choose the wrong order."], "caution": "Some of these results are doubtful; see the notes after them.", "values": {"curie_temperature_K": 241, "mean_field_temperature_K": 552, "curie_weiss_temperature_K": 552, "model_keeps_the_order": true, "magnon_bandwidth_meV": 509, "spin_wave_stiffness_meV_Å2": 142, "exchange_stiffness_pJ_per_m": 1.3, "mean_spins_with_what_they_induce_μB": {"Ru": 1.0}, "chief_couplings": [{"pair": "Ru–Ru", "distance_Å": 2.98, "neighbours": 2, "J_meV": 52.1}, {"pair": "Ru–Ru", "distance_Å": 3.15, "neighbours": 4, "J_meV": 10.5}, {"pair": "Ru–Ru", "distance_Å": 5.26, "neighbours": 4, "J_meV": 0.49}, {"pair": "Ru–Ru", "distance_Å": 5.52, "neighbours": 4, "J_meV": 0.04}, {"pair": "Ru–Ru", "distance_Å": 5.97, "neighbours": 2, "J_meV": -3.3}]}, "structure": {"cell": {"a": 5.548, "b": 2.983, "c": 5.48, "beta": 108.26}, "sites": [["Na", "2a", 0, 0, 0], ["Ru", "2d", 0, 0.5, 0.5], ["O", "4i", 0.2377, 0, 0.7048]], "relaxed_in": "r²SCAN", "starting_structure": "a measured one from the Crystallography Open Database"}, "measured": ["Measurements find no magnetic order, down to 0.05 K, by neutron diffraction, on a powder (Ortiz et al., Nature Physics, 2023)."], "ground_state": {"method": "r²SCAN", "program": "dft", "energy_above_hull_meV_per_atom": 62, "magnetic_order": "ferromagnetic", "kind_of_order_is_decided_in_this_method": false}, "notes_on_the_results": {"notes": ["An oxide or a halide without a gap is often a false metal, whose couplings can be far from the real crystal's.", "In this calculation it is a metal.", "All of one atom's couplings add up to: Ru +143 meV. The model fades them out between 12 and 24 Å, and each sum is of the faded ones, though the chief couplings are given whole.", "In the model this order is stable against every small turn, so no spiral, canting or other order lies lower.", "In one direction its order has next to no stiffness, since its layers or chains are hardly coupled or since couplings cancel, and a lone layer or chain of such spins never quite orders. So the Monte Carlo's figure is only an estimate: the temperature at which the order spreads across the finite sample that was simulated, or across one of its layers. Whether and where the real crystal orders would depend on its anisotropy and on quantum fluctuations, which are left out.", "The magnons are from linear spin-wave theory without anisotropy. Their stiffness is the geometric mean of three principal values that run from 9.8 to 790 meV Å². The higher magnons would be broadened by the electrons' spin flips. The model holds these small moments at a fixed size, so its magnons may be far off.", "The response is on a k-mesh of 540 points, with a smearing of 0.1 eV.", "Moments this small change their size as they turn, which the model leaves out, so the temperatures may be wrong by a factor of two or more.", "A metal's distant couplings converge slowly. In our test on 142 metals of up to 16 atoms, by the force theorem, a k-mesh 1.5 times as fine, with the couplings faded out by 36 Å, changed the mean-field temperature by a median 1%. It changed those stiffnesses and magnon speeds that we would give as values by a median 3%, and one in ten by over 14%, and it reversed the order's stability against small turns in 9 of the metals.", "The remaining notes are on the crystal's structure and ground state.", "The crystal's relaxation began in space group R-3m with 4 atoms in the primitive cell, and didn't keep that symmetry.", "The magnetic order is undecided, since an order that lay near or below parallel spins in rougher runs has no final run on this structure.", "The ground state leaves out spin–orbit coupling, which is strong on Ru, and can change or remove the moments, and with them the order and any gap."]}, "run_times": {"this_property": ["r²SCAN single point (16 atoms, 90 k-points, spin-polarised, light settings): 13 s on 4 vCPUs (AMD EPYC).", "r²SCAN single point with exchange couplings (16 atoms, 540 k-points, spin-polarised): 4.6 min on 16 vCPUs (Intel Xeon).", "UppASD, classical Heisenberg Monte Carlo temperature scan with the model's ground state and spin waves (4 spins and 2,692 couplings per cell, supercells of some thousands of spins): 4.3 min on 2 vCPUs (AMD EPYC).", "Together these used 84 vCPU-minutes."]}}